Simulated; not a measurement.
{"formula": "CaRh2O4", "space_group": "Fd-3m", "property": "lattice thermal conductivity", "of": {"temperature_K": 600}, "method": {"name": "the phonons' Boltzmann equation with three-phonon, four-phonon and isotope scattering, and wave-like tunnelling between branches, on forces from r²SCAN", "program": "The DFT code, phono3py 4.13 and FourPhonon 1.3, with our own scripts for the force constants", "known_error": "In our test of r²SCAN near 300 K on 44 crystals that are bonded in three dimensions, it lay typically 13% above single crystals' measured values and 50% above polycrystals', and one in ten was off by a factor of 2."}, "notes": ["The crystal is taken as perfectly ordered, and any mixing of its elements on one kind of site, as in a solid solution, would usually lower the conductivity, and greatly if their masses differ widely.", "The conductivity is a mean over directions, for the perfect lattice as it is at 0 K, whether or not that survives to this temperature.", "The force constants were fitted to the forces in 44 randomly displaced supercells, with Born charges found by perturbation theory with r²SCAN.", "The strongest bonds set the cubic forces' share, which says little of a loosely held atom.", "The carriers' medians are weighted by the heat that each mode carries, and that of the free path needn't be the product of the other two. These medians follow whichever modes still carry the heat, so more scattering can raise them.", "Branches are counted from the lowest at each wavevector.", "The phonons' mesh has 729 wavevectors, and a listed mode's share of the heat is that of all its equivalent wavevectors together. The modes nearest Γ also stand for the longer waves that the mesh misses, so their shares, and those of the lowest frequencies, depend on the mesh.", "Tunnelling between branches is in the conductivity, and is left out of the shares of the heat and of the medians.", "Wavevectors q are in the reciprocal axes of the conventional cell.", "The remaining notes are on the crystal's structure and ground state.", "In our tests on compounds of Rh, Ir, Pd, Pt or Au with oxygen or a halogen, the gap in r²SCAN was typically 30 to 50% narrower than HSE06's, which may itself be too wide."], "values": {"conductivity_W_per_m_K": 9.3, "isotopically_pure_conductivity_W_per_m_K": 9.4, "conductivity_in_100_nm_grains_W_per_m_K": 6.3, "frequency_below_which_heat_is_carried_in_100_nm_grains_cm-1": {"50%": 93, "90%": 248}, "percent_of_heat_by_the_lowest_three_branches_in_100_nm_grains": 59, "lattice_thermal_diffusivity_mm2_per_s": 3.0, "isochoric_heat_capacity_MJ_per_m3_K": 3.08, "heat_carriers": {"median_free_path_nm": 33, "median_speed_km_per_s": 3.1, "median_lifetime_ps": 9.1, "percent_of_heat_capacity_that_carries_half_the_heat": 1.1}, "frequency_below_which_heat_is_carried_cm-1": {"50%": 74, "90%": 224}, "percent_of_heat_by_frequency_cm-1": {"0 to 50": 35, "50 to 100": 31, "100 to 150": 10, "150 to 200": 12, "200 to 250": 6, "250 to 300": 3, "over 300": 3}, "percent_of_heat_by_branch": {"1": 20, "2": 26, "3": 25, "4": 2, "5": 6, "6": 5, "7 to 42": 16}, "modes_that_carry_the_most_heat": [{"branch": 3, "at": "q = (1/9, 1/9, 1/9)", "equivalent_wavevectors": 8, "frequency_cm-1": 48, "speed_km_per_s": 6.5, "lifetime_ps": 28, "percent_of_heat": 6.6}, {"branch": 3, "at": "q = (1/3, 1/9, 1/9)", "equivalent_wavevectors": 24, "frequency_cm-1": 84, "speed_km_per_s": 5.7, "lifetime_ps": 11, "percent_of_heat": 4.4}, {"branch": 2, "at": "q = (2/9, 0, 0)", "equivalent_wavevectors": 6, "frequency_cm-1": 28, "speed_km_per_s": 3.3, "lifetime_ps": 92, "percent_of_heat": 3.9}, {"branch": 1, "at": "q = (2/9, 0, 0)", "equivalent_wavevectors": 6, "frequency_cm-1": 28, "speed_km_per_s": 3.3, "lifetime_ps": 92, "percent_of_heat": 3.9}, {"branch": 3, "at": "q = (2/9, 2/9, 0)", "equivalent_wavevectors": 12, "frequency_cm-1": 74, "speed_km_per_s": 5.9, "lifetime_ps": 17, "percent_of_heat": 3.7}, {"branch": 1, "at": "q = (1/3, 1/9, 1/9)", "equivalent_wavevectors": 24, "frequency_cm-1": 35, "speed_km_per_s": 3.6, "lifetime_ps": 19, "percent_of_heat": 3.0}, {"branch": 2, "at": "q = (1/3, 1/9, 1/9)", "equivalent_wavevectors": 24, "frequency_cm-1": 42, "speed_km_per_s": 3.1, "lifetime_ps": 25, "percent_of_heat": 2.9}, {"branch": 2, "at": "q = (2/9, 2/9, 0)", "equivalent_wavevectors": 12, "frequency_cm-1": 39, "speed_km_per_s": 3.3, "lifetime_ps": 40, "percent_of_heat": 2.7}], "heat_capacity_weighted_anharmonic_linewidth_percent_of_frequency": 1.7, "cubic_forces_at_classical_thermal_displacements_percent_of_harmonic": 21, "four_phonon_percent_of_heat_carrying_phonons_scattering": 8, "tunnelling_percent_of_conductivity": 8}, "structure": {"origin_choice": 2, "cell": {"a": 8.869}, "sites": [["Ca", "8a", 0.125, 0.125, 0.125], ["Rh", "16d", 0.5, 0.5, 0.5], ["O", "32e", 0.2691, 0.2691, 0.2691]], "relaxed_in": "r²SCAN", "starting_structure": "a calculated one from the Open Quantum Materials Database"}, "ground_state": {"method": "r²SCAN", "program": "dft", "energy_above_hull_meV_per_atom": 67, "magnetic_order": "none"}, "notes_on_the_results": {"notes": ["The conductivity would be 8% higher without four-phonon scattering, and unchanged in the relaxation-time approximation.", "Our own correction for the longest sound waves, which phono3py's mesh samples poorly, gives 10% of the conductivity.", "The grains' walls are taken to scatter every phonon. The conductivity in grains includes 0.62 W/(m K) of tunnelling, which was calculated again with the walls' scattering added to the modes' widths.", "Tunnelling isn't calculated again for the mean values without four-phonon scattering and with one isotope of each element, but is held at 0.75 W/(m K).", "By the fitted force constants, the lowest optical mode at Γ is 153 cm⁻¹, with 80% of its kinetic energy on Rh and 20% on O; and the lowest mode of the waves that double the cell, at X, is 57 cm⁻¹, with 59% of its kinetic energy on Rh, 27% on O and 14% on Ca. A mode can be low because its atoms are heavy, so these shares needn't show which atom is held most loosely.", "A separate calculation of its harmonic spectrum, by frozen waves, found no imaginary mode at its own wavevectors.", "The remaining notes are on the crystal's structure and ground state.", "The crystal lies 67 meV per atom above another structure of this formula, a measured one (COD 4000544) in space group Pnma."]}, "run_times": {"this_property": ["Drawing of randomly displaced supercells: 1 s on 4 vCPUs (Intel Xeon).", "r²SCAN single point, 40 runs: from 5 s (56 atoms, 9 k-points) to 31 s (42 atoms, 36 k-points) on 16 vCPUs, summing to 8.0 min.", "r²SCAN single point, 8 runs (42 atoms, 12 k-points): 14 to 35 s each on 4 vCPUs, summing to 3.3 min.", "r²SCAN DFPT permittivity and Born charges with their ground state (14 atoms, 5×5×5 k-mesh, further k-points of its own for the field's response): 20 s on 16 vCPUs (AMD EPYC).", "phono3py and FourPhonon, phonon Boltzmann transport with three-phonon scattering and randomly sampled four-phonon processes, after a fit of force constants to given forces (14 atoms, 729 three-phonon q-points): 2.5 min on 16 vCPUs (AMD EPYC).", "Together these used 3.1 vCPU-hours."]}}